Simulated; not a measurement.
{"formula": "C14H15FO3S", "space_group": "P-1", "property": "effective masses", "method": {"name": "r²SCAN+rVV10 without spin–orbit coupling or phonons, as the bare bands' conductivity masses, averaged over each edge's carriers at 300 K", "program": "The DFT code and BoltzTraP2 26.3.1"}, "notes": ["A carrier's mass is the harmonic mean over directions.", "The distance to the next band is the least at one k-point, among the states within 0.1 eV of the edge.", "A density-of-states mass gives the effective density of states at 300 K, and can lie under the conductivity mass where a band isn't parabolic.", "Values are capped at 50 mₑ. A heavier mass is only rough, and the interpolation's noise can make it far too light.", "Coordinates of k are in the reciprocal axes of the conventional cell.", "The remaining notes are on the crystal's structure and ground state.", "In a crystal of molecules, the gap in r²SCAN+rVV10 was typically 35 to 45% narrower than by G₀W₀ in our tests."], "caution": "Some of these results are doubtful; see the notes after them.", "values": {"electron_mass_mₑ": 22, "electron_masses_by_direction_mₑ": {"at 8° from the normal to the ac plane": 9.8, "at 8° from a": 40, "along c": "over 50"}, "electron_density_of_states_mass_mₑ": 12, "effective_density_of_conduction_states_at_300_K_per_cm3": 1e+21, "conduction_bottom_at": "zone-boundary point k = (0.5, 0, −0.5)", "distance_to_the_next_conduction_band_eV": 0.06, "hole_mass_mₑ": 12, "hole_masses_by_direction_mₑ": {"along b": 4.9, "at 16° from [101]": 36, "at 22° from [10−1]": "over 50"}, "hole_density_of_states_mass_mₑ": 10, "effective_density_of_valence_states_at_300_K_per_cm3": 8.2e+20, "valence_top_at": "near k = (−0.15, 0.46, 0.25)", "distance_to_the_next_valence_band_eV": 0.01}, "structure": {"cell": {"a": 8.215, "b": 9.19, "c": 9.514, "alpha": 91.39, "beta": 91.51, "gamma": 114.31}, "sites": [["C", "2i", 0.0211, 0.1006, 0.1914], ["C", "2i", 0.0105, 0.0652, 0.826], ["C", "2i", 0.0389, 0.6557, 0.1344], ["C", "2i", 0.1282, 0.3453, 0.8416], ["C", "2i", 0.1561, 0.9351, 0.1462], ["C", "2i", 0.1337, 0.814, 0.5805], ["C", "2i", 0.1601, 0.2105, 0.8207], ["C", "2i", 0.1892, 0.7997, 0.1268], ["C", "2i", 0.1988, 0.1856, 0.1712], ["C", "2i", 0.2268, 0.9823, 0.529], ["C", "2i", 0.2283, 0.7091, 0.5378], ["C", "2i", 0.3094, 0.359, 0.1775], ["C", "2i", 0.3715, 0.8102, 0.0983], ["C", "2i", 0.3902, 0.4215, 0.3228], ["H", "2i", -0.0059, 0.76, 0.5415], ["H", "2i", 0.0481, 0.5419, 0.1218], ["H", "2i", 0.1578, 0.0569, 0.5581], ["H", "2i", 0.1594, 0.5872, 0.5731], ["H", "2i", 0.2281, 0.4222, 0.146], ["H", "2i", 0.2319, 0.9795, 0.4143], ["H", "2i", 0.2342, 0.7047, 0.4232], ["H", "2i", 0.2924, 0.2182, 0.8012], ["H", "2i", 0.3641, 0.0392, 0.5726], ["H", "2i", 0.4062, 0.8459, -0.0094], ["H", "2i", 0.3653, 0.7584, 0.582], ["H", "2i", 0.3783, 0.6955, 0.1118], ["H", "2i", 0.4192, 0.3906, 0.1054], ["H", "2i", 0.4733, 0.8997, 0.1682], ["H", "2i", 0.4728, 0.3882, 0.5677], ["O", "2i", 0.2839, 0.0889, 0.1439], ["O", "2i", 0.3798, 0.3323, 0.4193], ["O", "2i", 0.4698, 0.5774, 0.3342], ["S", "2i", 0.1282, 0.8131, 0.7743], ["F", "2i", 0.2684, 0.491, 0.8405]], "relaxed_in": "r²SCAN+rVV10", "starting_structure": "a measured one from the Crystallography Open Database"}, "ground_state": {"method": "r²SCAN+rVV10", "program": "dft", "energy_above_hull_meV_per_atom": 172, "magnetic_order": "none"}, "notes_on_the_results": {"notes": ["Electrons, whose edge lies at the zone-boundary point k = (0.5, 0, −0.5): 9.78 mₑ at 8° from the normal to the ac plane, 40.4 at 8° from a and 110 along c, with a harmonic mean of 22.0. Their density-of-states mass, with all bands and valleys, is 11.7 mₑ. At the edge's own wavevector, the next band lies 0.21 eV higher. Among the states within 0.1 eV of the edge, that vertical distance falls to about 0.06 eV.", "Holes, whose edge lies at a point near k = (−0.15, 0.46, 0.25): 4.88 mₑ along b, 36.1 at 16° from [101] and 79 at 22° from [10−1], with a harmonic mean of 12.2. Their density-of-states mass, with all bands and valleys, is 10.2 mₑ. At the edge's own wavevector, the next band lies 0.16 eV lower. Among the states within 0.1 eV of the edge, that vertical distance falls to about 0.01 eV.", "HSE06 puts the valence top at zone-boundary point k = (0, 0.5, 0), so the holes' masses may differ from these.", "The remaining notes are on the crystal's structure and ground state.", "Its volume ends 6% smaller than in the measured structure from which it began. The calculation leaves out thermal and zero-point expansion."], "on_the_method": {"known_error": "We have no test on crystals of molecules or on bands as narrow as its electrons' and holes', whose masses depend strongly on the functional, and whose real carriers often hop as small polarons."}}, "run_times": {"this_property": ["r²SCAN+rVV10 single point with band energies, 5 runs (68 atoms, 3×3×3 k-mesh): from 11 s (bands at 2 k-points) to 58 s (bands at 320 k-points) on 16 vCPUs (AMD EPYC), summing to 3.2 min.", "BoltzTraP2, band interpolation and Boltzmann transport (68 atoms, 8 bands, 324 irreducible k-points): 3 s on 4 vCPUs (AMD EPYC).", "Together these used 51 vCPU-minutes."]}}